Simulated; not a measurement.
{"series": "Cd on Ge's site in different crystals", "what_changes": "the host, in order of its band gap", "about": "These values are gathered from the members' own records, and the series may have further members that aren't given here. A pair of members is compared in the methods that have both. The methods disagree on it if two put it in opposite orders, each by more than any stated margin, and it's otherwise too close to tell if one is within that margin. Signs are counted likewise. A percentage is null where the mean size is within the margin. Agreement between methods doesn't show that they're right.", "quantities": [{"quantity": "the acceptor level, at which it turns negative, in eV above the valence-band top", "methods_and_checks": ["Each member is one guest atom in a supercell at one k-point, corrected for the cell's size, and usually by a larger cell in r²SCAN, which in narrow gaps has four. With VASP its structures were searched for in PBEsol and relaxed in r²SCAN, with rVV10 where that is named. The hybrids HSE06 and DD-RSH-CAM, in our DFT code, start mainly from those and from each other's, and r²SCAN's levels are set against HSE06's band edges, so the three aren't independent. Spin–orbit coupling is left out. Where an element has several sites, members may be on different ones. A value that isn't settled is left out, and the members' own records have further doubts. On 104 measured levels r²SCAN was 14% of the gap off on average, which passed our mark. It missed on 3d metals on a site and in Ge. On 105 measured levels HSE06 was 13% of the gap off on average, which passed our mark. It missed on 3d metals on a site, on interstitials and in Ge. On 98 measured levels DD-RSH-CAM was 16% of the gap off on average, which passed our mark. It missed on 3d metals on a site, on interstitials, in Ge, on single acceptors, on interstitial hydrogen and on 3d metals. The tests of the method as it's run here weren't blind: the calculation, and our rules for which values count, were refined after results on those cases had been seen, though nothing was fitted to them. In earlier blind tests against measurement, all three passed our mark on hydrogen and missed it on single donors, and r²SCAN passed it on 3d metals and missed it on single acceptors. A level in the gap is never negative, so the tally of signs says nothing here."], "members": [{"member": "Ge (Fd-3m)", "note": "A spread carrier makes it less sure in HSE06 and DD-RSH-CAM.", "r²SCAN": 0.19, "HSE06": 0.24, "DD-RSH-CAM": 0.28}, {"member": "GeTe (R3m)", "note": "None was found in each method."}, {"member": "GeSi3 (P-4m2)", "note": "A spread carrier makes it less sure in HSE06 and DD-RSH-CAM. It isn't settled in r²SCAN.", "HSE06": 0.39, "DD-RSH-CAM": 0.42}, {"member": "GeSi (F-43m)", "r²SCAN": 0.41, "HSE06": 0.54, "DD-RSH-CAM": 0.58}, {"member": "GeSe (Pnma)", "r²SCAN+rVV10": 1.04, "HSE06": 1.16, "DD-RSH-CAM": 1.14}, {"member": "Ge4Se3S (P-1)", "note": "It is (0/−2) in HSE06 and DD-RSH-CAM. None is counted, though there may be one, in r²SCAN+rVV10.", "HSE06": 1.24, "DD-RSH-CAM": 1.22}, {"member": "Ge4SeS3 (P-1)", "note": "It is (0/−2) in HSE06 and DD-RSH-CAM. None is counted, though there may be one, in r²SCAN+rVV10.", "HSE06": 1.29, "DD-RSH-CAM": 1.28}, {"member": "GeSe2 (I-42d)", "note": "It is (0/−2) in HSE06 and DD-RSH-CAM. It rests on a trapped carrier's orbital in r²SCAN+rVV10.", "r²SCAN+rVV10": 0.95, "HSE06": 1.13, "DD-RSH-CAM": 1.33}, {"member": "GeO2 (P4_2/mnm)", "note": "It isn't settled in r²SCAN.", "HSE06": 0.71, "DD-RSH-CAM": 1.45}, {"member": "GeO2 (P3_121)", "note": "It isn't settled in r²SCAN. In DD-RSH-CAM a state came from a start with a further trapped hole, which r²SCAN wasn't given. It was also given starting structures that our other runs suggested, which other members may have lacked.", "HSE06": 2.63, "DD-RSH-CAM": 4.18}], "agreement": {"margin": 0.05, "all methods": {"on_each_member's_sign": {"agree": 9, "disagree": 0}, "on_each_pair's_order": {"agree": 28, "disagree": 6, "too_close_to_tell": 2}}, "DD-RSH-CAM against HSE06": {"on_each_member's_sign": {"agree": 9, "disagree": 0}, "on_each_pair's_order": {"agree": 28, "disagree": 5, "too_close_to_tell": 3}, "mean_difference": 0.283, "mean_absolute_difference_as_percent_of_the_mean_size": 28.4, "mean_absolute_difference_in_changes_between_members_as_percent_of_their_mean_size": 63.7}, "r²SCAN against HSE06": {"on_each_member's_sign": {"agree": 2, "disagree": 0}, "on_each_pair's_order": {"agree": 1, "disagree": 0}, "mean_difference": -0.09, "mean_absolute_difference_as_percent_of_the_mean_size": 23.1, "mean_absolute_difference_in_changes_between_members_as_percent_of_their_mean_size": 26.7}, "r²SCAN+rVV10 against HSE06": {"on_each_member's_sign": {"agree": 2, "disagree": 0}, "on_each_pair's_order": {"agree": 0, "disagree": 0, "too_close_to_tell": 1}, "mean_difference": -0.15, "mean_absolute_difference_as_percent_of_the_mean_size": 13.1, "mean_absolute_difference_in_changes_between_members_as_percent_of_their_mean_size": null}}}, {"quantity": "formation energy from the elements at 0 K, with the Fermi level in mid-gap, in eV", "methods_and_checks": ["The guest comes from its element at 0 K, and any atom that it replaces returns to its own, so no compound limits their chemical potentials. The Fermi level is in the middle of HSE06's gap, and each method has its own lowest charge there. The elements have r²SCAN's structures and magnetic orders in each method, but for weak moments and moves worth under 0.05 eV, and any change that r²SCAN found in a larger supercell is added in each. Unless it's noted otherwise, the r²SCAN and rev-vdW-DF2 values are VASP's, shifted by our DFT code's difference from it on single points in r²SCAN. The HSE06 value comes from the same code and supercells as its levels, with no dispersion forces. The rev-vdW-DF2 value comes from single points in VASP on r²SCAN's structures and spins, at each charge within 0.5 eV of the lowest in r²SCAN. HSE06's and rev-vdW-DF2's formation energies haven't been checked against measurements."], "members": [{"member": "Ge (Fd-3m)", "note": "The charge in mid-gap is −1 in r²SCAN, −1 in HSE06, −2 in rev-vdW-DF2.", "r²SCAN": 1.55, "HSE06": 1.68, "rev-vdW-DF2": 1.57}, {"member": "GeTe (R3m)", "r²SCAN+rVV10": -0.6, "HSE06": -0.55, "rev-vdW-DF2": -0.19}, {"member": "GeSi3 (P-4m2)", "r²SCAN": 2.53, "HSE06": 2.71, "rev-vdW-DF2": 2.39}, {"member": "GeSi (F-43m)", "r²SCAN": 2.27, "HSE06": 2.47, "rev-vdW-DF2": 2.15}, {"member": "GeSe (Pnma)", "r²SCAN+rVV10": -0.31, "HSE06": -0.27, "rev-vdW-DF2": 0.1}, {"member": "Ge4Se3S (P-1)", "r²SCAN+rVV10": -0.44, "HSE06": -0.38, "rev-vdW-DF2": 0.02}, {"member": "Ge4SeS3 (P-1)", "r²SCAN+rVV10": -0.45, "HSE06": -0.38, "rev-vdW-DF2": 0.07}, {"member": "GeSe2 (I-42d)", "note": "The charge in mid-gap is −2 in r²SCAN+rVV10, −2 in HSE06, −1 in rev-vdW-DF2.", "r²SCAN+rVV10": 0.67, "HSE06": 0.87, "rev-vdW-DF2": 0.85}, {"member": "GeO2 (P4_2/mnm)", "note": "The charge in mid-gap is −1 in r²SCAN, −2 in HSE06. The shift of VASP's values is 0.44 eV downwards.", "r²SCAN": 5.76, "HSE06": 5.82}, {"member": "GeO2 (P3_121)", "note": "In DD-RSH-CAM a state came from a start with a further trapped hole, which r²SCAN wasn't given. It was also given starting structures that our other runs suggested, which other members may have lacked.", "r²SCAN": 5.89, "HSE06": 6.83}], "agreement": {"margin": 0.1, "all methods": {"on_each_member's_sign": {"agree": 7, "disagree": 0, "too_close_to_tell": 3}, "on_each_pair's_order": {"agree": 32, "disagree": 0, "too_close_to_tell": 3}}, "rev-vdW-DF2 against HSE06": {"on_each_member's_sign": {"agree": 5, "disagree": 0, "too_close_to_tell": 3}, "on_each_pair's_order": {"agree": 25, "disagree": 0, "too_close_to_tell": 3}, "mean_difference": 0.101, "mean_absolute_difference_as_percent_of_the_mean_size": 25.2, "mean_absolute_difference_in_changes_between_members_as_percent_of_their_mean_size": 24.4}, "r²SCAN against HSE06": {"on_each_member's_sign": {"agree": 5, "disagree": 0}, "on_each_pair's_order": {"agree": 10, "disagree": 0}, "mean_difference": -0.302, "mean_absolute_difference_as_percent_of_the_mean_size": 7.7, "mean_absolute_difference_in_changes_between_members_as_percent_of_their_mean_size": 13.4}, "r²SCAN+rVV10 against HSE06": {"on_each_member's_sign": {"agree": 5, "disagree": 0}, "on_each_pair's_order": {"agree": 9, "disagree": 0, "too_close_to_tell": 1}, "mean_difference": -0.084, "mean_absolute_difference_as_percent_of_the_mean_size": 17.1, "mean_absolute_difference_in_changes_between_members_as_percent_of_their_mean_size": 11.5}}}]}